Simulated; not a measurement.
{"formula": "Ag3PtRh3O8", "space_group": "C2/m", "property": "relaxed structure and formation energy", "method": {"name": "r²SCAN", "program": "dft", "known_error": "On oxides and halides in our tests, it missed measured formation enthalpies by 0.07 eV per atom and volumes by 1% on average. Its competing phases and elements may have used any of our builds. Put on one zero, their energies agreed within 0.13 meV per atom in nine of ten, but about one magnetic run in fifty ended in another state."}, "notes": ["A learned potential took the relaxation's first steps, and DFT finished it. No distortion of lower symmetry was looked for, except any that an order of spins or orbitals brings, so the crystal may be unstable against one.", "The values with spin–orbit coupling rest on a further run, with no atom moved. All the others leave it out.", "The hull is built from a list of measured and predicted phases of these elements, in the same method. Most of those were relaxed by a learned potential and then loosely by DFT, which in a few left the potential's cell as it was.", "In our tests the cohesive energies of 22 transition metals missed by 0.4 eV per atom on average, and a compound carries its elements' errors in proportion.", "A label such as Ag1 counts that element's sites, in the structure's order.", "The formation energy is relative to fcc Ag, fcc Pt, fcc Rh and O₂ molecules.", "Our list of phases has no other structure of this formula, so none was compared.", "r²SCAN puts Cu's and Ag's filled d levels too high, so such a compound's gap is typically 0.8 to 1.5 eV too narrow, and can close."], "values": {"formation_energy_eV_per_atom": -0.654, "energy_above_hull_meV_per_atom": 49, "cohesive_energy_eV_per_atom": 4.21, "band_gap_eV": 0.82, "gap_is_direct": false, "least_direct_gap_eV": 0.98, "density_g_per_cm3": 7.78, "volume_Å3_per_atom": 13.6, "magnetic_order": "none", "formation_energy_with_spin_orbit_eV_per_atom": -0.662, "band_gap_with_spin_orbit_eV": 0.85, "least_direct_gap_with_spin_orbit_eV": 1.0, "dimensions_of_bonding": 3, "is_polar": false, "nearest_neighbours_Å": {"Pt–O": 2.03, "Rh–O": 2.04, "Ag–O": 2.09}, "neighbours": {"Ag1 and Ag2": "2 O at 2.09 to 2.10 Å (180° apart) and 4 Ag at 3.08 Å", "Pt": "6 O at 2.03 Å [PtO₆ octahedron, angles 82 to 98°]", "Rh1 and Rh2": "6 O at 2.04 to 2.05 Å [RhO₆ octahedron, angles 81 to 99°]", "O1": "3 Rh at 2.05 Å and 1 Ag at 2.09 Å", "O2": "1 Pt at 2.03 Å and 2 Rh at 2.04 Å", "O3": "1 Pt at 2.03 Å, 2 Rh at 2.04 and 2.05 Å and 1 Ag at 2.10 Å"}, "shortest_distances_of_other_pairs_Å": {"Pt–Rh": 3.08, "Rh–Rh": 3.08, "Ag–Pt": 3.57, "Ag–Rh": 3.57}, "lowest_mixture_of_other_formulas": [{"formula": "AgRhO2", "space_group": "R-3m", "share_of_atoms": 0.711, "formation_energy_eV_per_atom": -0.718, "structure_is_from": "the Materials Project"}, {"formula": "AgPt3O6", "space_group": "Cmmm", "share_of_atoms": 0.222, "formation_energy_eV_per_atom": -0.58, "structure_is_from": "Alexandria"}, {"formula": "RhO2", "space_group": "P4_2/mnm", "share_of_atoms": 0.067, "formation_energy_eV_per_atom": -0.956, "structure_is_from": "the Materials Project"}], "energy_above_that_mixture_meV_per_atom": 49}, "structure": {"cell": {"a": 10.671, "b": 6.165, "c": 7.183, "beta": 120.31}, "sites": [["Ag", "2a", 0, 0, 0], ["Ag", "4e", 0.25, 0.25, 0], ["Pt", "2d", 0, 0.5, 0.5], ["Rh", "2c", 0, 0, 0.5], ["Rh", "4f", 0.25, 0.25, 0.5], ["O", "4i", 0.1114, 0, 0.3373], ["O", "4i", 0.3887, 0, 0.6607], ["O", "8j", 0.1372, 0.2518, 0.6609]], "relaxed_in": "r²SCAN", "before_relaxation": {"source": "a calculated one from the Alexandria database", "space_group": "C2/m", "cell": {"a": 10.84, "b": 6.273, "c": 7.326, "beta": 120.91}, "sites": [["Ag", "2a", 0, 0, 0], ["Ag", "4e", 0.25, 0.25, 0], ["Pt", "2d", 0, 0.5, 0.5], ["Rh", "2c", 0, 0, 0.5], ["Rh", "4f", 0.25, 0.25, 0.5], ["O", "4i", 0.1112, 0, 0.3388], ["O", "4i", 0.3885, 0, 0.6581], ["O", "8j", 0.1381, 0.2514, 0.6596]]}}, "notes_on_the_results": {"notes": ["Through its 6 O, Pt shares edges with 6 Rh. Through its 6 O, each Rh shares edges with 2 Pt and 4 Rh. That count leaves out Ag.", "No lower state came from starting with parallel or opposed spins.", "The band gap is indirect, from the zone-boundary point k = (1, 0, 0) to a point near k = (0.35, 0.41, −0.11). The least direct gap lies at a point near k = (0.24, 0.46, −0.08). Here k is in the reciprocal axes of the conventional cell."]}, "run_times": {"relaxation_and_ground_state": ["The learned potential PET-MAD, first guess at the structure, which DFT may not use (15 atoms): 9 s on 4 vCPUs (AMD EPYC).", "r²SCAN single point, 4 runs (15 atoms): from 10 s (60 k-points, light settings) to 25 s (180 k-points) on 4 vCPUs (AMD EPYC), summing to 66 s.", "r²SCAN single point, 2 runs (15 atoms): 7 s (60 k-points, spin-polarised, light settings) and 10 s (6×6×6 k-mesh) on 16 vCPUs (AMD EPYC).", "r²SCAN relaxation (15 atoms, 100 k-points, 5 steps): 9 s on 16 vCPUs (AMD EPYC).", "r²SCAN single point with band energies, 2 runs (15 atoms, 5×5×5 k-mesh): 8 s (bands at 41 k-points) and 13 s (bands at 180 k-points) on 16 vCPUs (AMD EPYC).", "r²SCAN single point with band energies (15 atoms, 5×5×5 k-mesh, bands at 15 k-points): 12 s on 4 vCPUs (AMD EPYC).", "r²SCAN+SOC single point with band energies (15 atoms, 60 k-points, bands at 13 k-points): 13 s on 16 vCPUs (AMD EPYC).", "Together these used 22 vCPU-minutes."]}}